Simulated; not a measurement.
{"material": "amorphous Dy₀.₉Zr₀.₁O₁.₅₅ on InSb", "family": "amorphous insulators on silicon, germanium and other cubic channels", "design": {"channel": "InSb", "host": "Dy", "guest": "Zr", "share": 0.1, "nitrogen": 0}, "what": "one periodic stack of amorphous Dy₀.₉Zr₀.₁O₁.₅₅ and InSb(001), with two interfaces", "formula": "Dy60In48Zr7O116Sb40", "method": "A stack is periodic, with two abrupt interfaces on InSb(001), and has no native oxide, interlayer, hydrogen or fixed charge. Both of the channel's faces end in In. The insulator has just enough extra anions to take the electrons of the faces' cut bonds. The insulator was melted and quenched between the faces by the learned potential PET-MAD, with every mass set to 25 u, under restraints that keep the channel whole, its back bonds free of anions, the anions apart and the film unpolarised. Then r²SCAN relaxed it for up to about eight steps at one k-point, with the channel's inner planes held, and lined up the two sides by the potentials at their atoms. The insulator's edges are medians over 6 cells of the glass alone, which PET-MAD quenched and r²SCAN relaxed. They are from PBE0 with 1/ε∞ of exact exchange, in one snapshot of PET-MAD's zero-point and 300 K vibrations. The channel's edges are HSE06's at r²SCAN's lattice, with the valence edge raised as spin–orbit coupling raises r²SCAN's. The code is our DFT code, but for the channel's lattice and spin–orbit shift and the glass's ε∞, which are VASP's.", "check_against_measurements": {"summary": "This method failed its check, against internal photoemission from one group on 12 channels and photoemission from seven groups on silicon. Between channels, a change in the insulator's conduction edge over the channel's valence edge was 0.68 eV off (root mean square), where 0.5 was allowed and predicting no change gives 0.70. A change of insulator was 0.69 eV off for electrons, against 0.64, and 0.87 for holes, against 0.92. Without silica, both were about twice as far off as predicting no change. Against internal photoemission, the conduction edges of insulators other than silica lay 0.5 eV too low on silicon, on average, and 0.5 eV too high on germanium. Barriers for holes were 0.7 eV too high on average, and Al₂O₃'s and HfO₂'s on silicon 0.9 to 2.3 eV too high. Nine of the alloy channels weren't compared, SiGe among them. The channel's gap, which the barrier for electrons subtracts, is unchecked, as are the density, the permittivity and the bonds.", "properties": {}}, "known_limit": "Where our DFT code holds a lanthanide's 4f shell in the core, it uses pslibrary's PAW files with an added f projector. That projector was set by agreement with VASP, so a repeat in VASP isn't wholly independent.", "caveats": ["The potential feels no long-range field, and it sets where the ions near the interface end up, and so the interface's dipole. Melting eight pairs again in r²SCAN moved their mean barriers by up to 0.7 eV, and the standard errors leave that out.", "A stack has a gap if r²SCAN gives it over 0.3 eV at its one k-point. The others are averaged in, and the mean is unsound if they are the majority.", "The learned potential treated Dy as Y. DFT has Dy with its 4f shell in the core, so the edges leave out any 4f levels.", "By our own rule, a cell is partly crystallised if its cations' strongest Bragg peak is over half a perfect crystal's. Glassy ones have 0.15 to 0.4 of it, and some lie between.", "The hybrid's gaps of these glasses can miss those of real films by about 2 eV either way. Silica's is 9.9 eV against a measured 8.9 (Afanas'ev and Stesmans, 2000)."], "caution": "Some of these results are doubtful; see the notes after them.", "this_stack": {"electron_barrier_ev": 2.815, "hole_barrier_ev": 2.508, "r2scan_gap_at_one_k_point_ev": 0.965}, "mean_of_all_stacks": {"electron_barrier_ev": 2.886, "hole_barrier_ev": 2.437, "percent_with_a_gap": 100.0}, "partly_crystallised": false, "strongest_bragg_peak_of_the_cations": 0.181, "mean_atom_of_the_channel_faces": {"bonds_to_insulator_anions": 2.312, "bonds_to_insulator_cations": 0.062, "bonds_along_the_face": 0.0, "share_with_under_four_bonds": 0.0}, "largest_force_left_ev_angstrom": 0.075, "quench_ps": 13.8, "structure_from_learned_potential": {"lattice_angstrom": [[13.113, 0.0, 0.0], [0.0, 13.113, 0.0], [0.0, 0.0, 34.066]], "sites_fractional": [["In", 0.9885, 0.0124, 0.489], ["In", 0.2783, 0.2849, 0.4809], ["In", 0.9877, 0.5281, 0.4954], ["In", 0.2201, 0.7481, 0.4681], ["In", 0.5007, 0.9834, 0.4865], ["In", 0.7982, 0.3006, 0.4913], ["In", 0.4946, 0.4839, 0.4708], ["In", 0.8066, 0.7705, 0.4902], ["Sb", 0.1206, 0.3893, 0.4394], ["Sb", 0.3839, 0.1256, 0.4405], ["Sb", 0.1089, 0.8977, 0.4298], ["Sb", 0.373, 0.6301, 0.4298], ["Sb", 0.6435, 0.3685, 0.4343], ["Sb", 0.8691, 0.1382, 0.4397], ["Sb", 0.6411, 0.8732, 0.4375], ["Sb", 0.8791, 0.628, 0.4321], ["In", 0.0052, 0.2528, 0.3884], ["In", 0.256, 0.0075, 0.386], ["In", 0.0006, 0.7523, 0.3838], ["In", 0.2474, 0.4971, 0.385], ["In", 0.5043, 0.2488, 0.3867], ["In", 0.7529, 0.0045, 0.3868], ["In", 0.5105, 0.7594, 0.3857], ["In", 0.7527, 0.5044, 0.3844], ["Sb", 0.125, 0.125, 0.3368], ["Sb", 0.375, 0.375, 0.3368], ["Sb", 0.125, 0.625, 0.3368], ["Sb", 0.375, 0.875, 0.3368], ["Sb", 0.625, 0.125, 0.3368], ["Sb", 0.875, 0.375, 0.3368], ["Sb", 0.625, 0.625, 0.3368], ["Sb", 0.875, 0.875, 0.3368], ["In", 0.0, 0.0, 0.2887], ["In", 0.25, 0.25, 0.2887], ["In", 0.0, 0.5, 0.2887], ["In", 0.25, 0.75, 0.2887], ["In", 0.5, 0.0, 0.2887], ["In", 0.75, 0.25, 0.2887], ["In", 0.5, 0.5, 0.2887], ["In", 0.75, 0.75, 0.2887], ["Sb", 0.125, 0.375, 0.2406], ["Sb", 0.375, 0.125, 0.2406], ["Sb", 0.125, 0.875, 0.2406], ["Sb", 0.375, 0.625, 0.2406], ["Sb", 0.625, 0.375, 0.2406], ["Sb", 0.875, 0.125, 0.2406], ["Sb", 0.625, 0.875, 0.2406], ["Sb", 0.875, 0.625, 0.2406], ["In", 0.0, 0.25, 0.1925], ["In", 0.25, 0.0, 0.1925], ["In", 0.0, 0.75, 0.1925], ["In", 0.25, 0.5, 0.1925], ["In", 0.5, 0.25, 0.1925], ["In", 0.75, 0.0, 0.1925], ["In", 0.5, 0.75, 0.1925], ["In", 0.75, 0.5, 0.1925], ["Sb", 0.125, 0.125, 0.1443], ["Sb", 0.375, 0.375, 0.1443], ["Sb", 0.125, 0.625, 0.1443], ["Sb", 0.375, 0.875, 0.1443], ["Sb", 0.625, 0.125, 0.1443], ["Sb", 0.875, 0.375, 0.1443], ["Sb", 0.625, 0.625, 0.1443], ["Sb", 0.875, 0.875, 0.1443], ["In", 0.0001, 0.002, 0.0947], ["In", 0.2517, 0.2511, 0.0941], ["In", 0.9983, 0.499, 0.0953], ["In", 0.2479, 0.7526, 0.0954], ["In", 0.497, 0.0048, 0.0969], ["In", 0.7399, 0.2627, 0.0934], ["In", 0.4917, 0.5086, 0.0941], ["In", 0.7488, 0.7494, 0.0954], ["Sb", 0.1193, 0.3764, 0.0446], ["Sb", 0.3703, 0.116, 0.0462], ["Sb", 0.1503, 0.9008, 0.0493], ["Sb", 0.3579, 0.6313, 0.0392], ["Sb", 0.6249, 0.4011, 0.0439], ["Sb", 0.864, 0.1225, 0.0453], ["Sb", 0.6328, 0.8881, 0.0489], ["Sb", 0.8746, 0.6266, 0.0443], ["In", 0.0185, 0.21, 0.0006], ["In", 0.2651, 0.0083, 0.9806], ["In", 0.0072, 0.7783, 0.014], ["In", 0.1752, 0.5509, 0.9942], ["In", 0.4859, 0.2636, 0.0073], ["In", 0.7828, 0.9683, 0.9937], ["In", 0.4765, 0.7966, 0.0056], ["In", 0.7635, 0.5095, 0.9862], ["O", 0.3509, 0.4707, 0.5826], ["O", 0.0126, 0.0147, 0.7309], ["O", 0.5772, 0.6844, 0.8764], ["Dy", 0.2765, 0.7876, 0.934], ["O", 0.7355, 0.2736, 0.5458], ["O", 0.952, 0.0167, 0.8843], ["Dy", 0.0643, 0.3029, 0.5417], ["O", 0.1281, 0.2613, 0.6758], ["Dy", 0.9067, 0.9443, 0.6029], ["Dy", 0.0455, 0.4889, 0.8309], ["Zr", 0.6314, 0.5869, 0.6582], ["O", 0.4003, 0.3032, 0.8508], ["Dy", 0.226, 0.299, 0.8448], ["O", 0.0558, 0.1142, 0.531], ["O", 0.2984, 0.7455, 0.6272], ["O", 0.9431, 0.8432, 0.655], ["Dy", 0.3962, 0.3783, 0.7565], ["O", 0.5697, 0.7445, 0.9611], ["Dy", 0.6561, 0.7873, 0.8275], ["O", 0.6185, 0.4264, 0.6569], ["O", 0.5859, 0.939, 0.754], ["Dy", 0.9991, 0.8534, 0.7156], ["Dy", 0.9027, 0.866, 0.8568], ["O", 0.8215, 0.2742, 0.6428], ["O", 0.6306, 0.2183, 0.6183], ["O", 0.3845, 0.3984, 0.5049], ["Dy", 0.1449, 0.5815, 0.7205], ["Dy", 0.4654, 0.784, 0.6385], ["O", 0.8002, 0.1911, 0.8867], ["O", 0.3891, 0.0632, 0.6783], ["O", 0.5604, 0.1138, 0.8899], ["Dy", 0.3853, 0.0753, 0.6133], ["Dy", 0.674, 0.5188, 0.7648], ["O", 0.9313, 0.4851, 0.6317], ["O", 0.8883, 0.2482, 0.8092], ["O", 0.7202, 0.6707, 0.7897], ["Dy", 0.5347, 0.6008, 0.9294], ["O", 0.4695, 0.6031, 0.6331], ["Dy", 0.2921, 0.5087, 0.8985], ["O", 0.6697, 0.4853, 0.8287], ["Dy", 0.7379, 0.1293, 0.6582], ["O", 0.1488, 0.8962, 0.6742], ["Dy", 0.4597, 0.6895, 0.7458], ["O", 0.1245, 0.6322, 0.4963], ["Dy", 0.9254, 0.1469, 0.7606], ["Dy", 0.709, 0.0547, 0.8714], ["O", 0.418, 0.8532, 0.5019], ["O", 0.1205, 0.6108, 0.7872], ["Dy", 0.9708, 0.3283, 0.6603], ["O", 0.5905, 0.606, 0.7149], ["Dy", 0.5183, 0.2891, 0.6596], ["O", 0.5998, 0.9947, 0.5345], ["O", 0.5989, 0.8991, 0.8776], ["O", 0.5819, 0.2694, 0.9585], ["O", 0.1179, 0.0932, 0.9747], ["Zr", 0.3066, 0.5831, 0.6216], ["O", 0.9891, 0.6786, 0.7222], ["O", 0.9922, 0.6665, 0.5904], ["O", 0.057, 0.3783, 0.7849], ["O", 0.7384, 0.3547, 0.7645], ["O", 0.8353, 0.8254, 0.7324], ["O", 0.2434, 0.4566, 0.7419], ["Dy", 0.4459, 0.9526, 0.7914], ["O", 0.6982, 0.7607, 0.536], ["Dy", 0.1454, 0.7713, 0.8133], ["Dy", 0.7199, 0.3022, 0.9243], ["O", 0.5074, 0.7846, 0.574], ["O", 0.6045, 0.3192, 0.8748], ["O", 0.1917, 0.6197, 0.5838], ["O", 0.5162, 0.9515, 0.6271], ["O", 0.7753, 0.1123, 0.7363], ["O", 0.2805, 0.2685, 0.7794], ["O", 0.1687, 0.9379, 0.8257], ["O", 0.767, 0.9305, 0.8212], ["Dy", 0.7441, 0.9559, 0.7542], ["O", 0.9632, 0.5667, 0.889], ["Dy", 0.3308, 0.8161, 0.5559], ["Zr", 0.0677, 0.5258, 0.6052], ["Dy", 0.6414, 0.1428, 0.5619], ["O", 0.597, 0.1638, 0.6933], ["O", 0.5665, 0.5745, 0.5119], ["O", 0.4421, 0.8304, 0.702], ["O", 0.2059, 0.4796, 0.6419], ["O", 0.2173, 0.1275, 0.6226], ["Dy", 0.7848, 0.5627, 0.8669], ["Dy", 0.9042, 0.3992, 0.7587], ["Dy", 0.8821, 0.6752, 0.7742], ["O", 0.3299, 0.0839, 0.9289], ["O", 0.6228, 0.7449, 0.6489], ["O", 0.0492, 0.2798, 0.9485], ["Dy", 0.4154, 0.7245, 0.8547], ["O", 0.2704, 0.3433, 0.9051], ["O", 0.9616, 0.2656, 0.7221], ["O", 0.0467, 0.1039, 0.8039], ["Dy", 0.538, 0.7367, 0.5136], ["O", 0.7496, 0.0384, 0.5986], ["O", 0.3575, 0.2798, 0.9716], ["Dy", 0.4502, 0.2934, 0.9168], ["Dy", 0.0202, 0.9619, 0.9383], ["O", 0.9735, 0.7807, 0.8114], ["O", 0.9899, 0.806, 0.9091], ["O", 0.4012, 0.0378, 0.8457], ["O", 0.4813, 0.1148, 0.7708], ["O", 0.3711, 0.656, 0.9217], ["Dy", 0.5123, 0.4403, 0.8429], ["O", 0.1738, 0.6984, 0.8806], ["O", 0.2404, 0.288, 0.5446], ["O", 0.7065, 0.5714, 0.9333], ["Dy", 0.2516, 0.539, 0.53], ["Dy", 0.5372, 0.9851, 0.6929], ["Dy", 0.3486, 0.1407, 0.7331], ["Dy", 0.5151, 0.5425, 0.5713], ["Zr", 0.0574, 0.6694, 0.9144], ["O", 0.8254, 0.541, 0.7295], ["O", 0.1802, 0.9275, 0.93], ["Zr", 0.1401, 0.0098, 0.773], ["O", 0.6683, 0.1556, 0.8165], ["O", 0.2889, 0.6777, 0.7213], ["O", 0.468, 0.1701, 0.5563], ["O", 0.0673, 0.3432, 0.6032], ["Dy", 0.6818, 0.8006, 0.9198], ["O", 0.1342, 0.5234, 0.9357], ["O", 0.7395, 0.9542, 0.9355], ["O", 0.9241, 0.8946, 0.9852], ["O", 0.8932, 0.6514, 0.5242], ["Dy", 0.0377, 0.7543, 0.5357], ["O", 0.211, 0.4678, 0.8423], ["Dy", 0.503, 0.1831, 0.8325], ["Dy", 0.2426, 0.0105, 0.8749], ["O", 0.3795, 0.8874, 0.97], ["O", 0.1128, 0.7027, 0.9717], ["Dy", 0.2206, 0.3033, 0.6275], ["O", 0.9209, 0.8764, 0.5146], ["O", 0.3769, 0.6464, 0.5415], ["Dy", 0.7443, 0.3136, 0.833], ["O", 0.7894, 0.8209, 0.6038], ["O", 0.3063, 0.7264, 0.8042], ["Dy", 0.9822, 0.1798, 0.8588], ["Dy", 0.1028, 0.7752, 0.6302], ["Zr", 0.4133, 0.3102, 0.5612], ["O", 0.5441, 0.3789, 0.5731], ["O", 0.0102, 0.0619, 0.625], ["O", 0.4043, 0.2895, 0.7055], ["O", 0.7069, 0.9613, 0.682], ["O", 0.7906, 0.636, 0.6566], ["Dy", 0.1145, 0.0832, 0.6741], ["O", 0.0403, 0.3424, 0.8676], ["O", 0.1651, 0.1607, 0.8774], ["O", 0.1362, 0.8543, 0.7546], ["Dy", 0.8068, 0.6637, 0.5823], ["O", 0.8374, 0.3839, 0.9631], ["O", 0.307, 0.9753, 0.7567], ["O", 0.6796, 0.5505, 0.5959], ["Dy", 0.97, 0.4063, 0.9201], ["O", 0.8177, 0.4046, 0.883], ["O", 0.0098, 0.4597, 0.7059], ["O", 0.3888, 0.5611, 0.8484], ["O", 0.7843, 0.7475, 0.8718], ["O", 0.3855, 0.2652, 0.6184], ["Dy", 0.1397, 0.0317, 0.5783], ["O", 0.5356, 0.3271, 0.7881], ["O", 0.2968, 0.9685, 0.5794], ["O", 0.8899, 0.5274, 0.808], ["Dy", 0.7716, 0.808, 0.6701], ["Dy", 0.2839, 0.5635, 0.797], ["O", 0.3526, 0.8624, 0.8853], ["O", 0.4628, 0.4576, 0.9107], ["Dy", 0.273, 0.8464, 0.7132], ["Dy", 0.1457, 0.3108, 0.7401], ["O", 0.5013, 0.785, 0.8005], ["O", 0.4515, 0.535, 0.7731], ["O", 0.9301, 0.3754, 0.5093], ["Dy", 0.7131, 0.3657, 0.6043], ["O", 0.086, 0.4762, 0.5455], ["O", 0.1924, 0.8147, 0.5228], ["Dy", 0.6389, 0.2109, 0.755], ["Zr", 0.922, 0.5778, 0.6831], ["O", 0.0759, 0.6257, 0.6585], ["Dy", 0.2115, 0.2229, 0.94], ["Dy", 0.643, 0.892, 0.5835], ["O", 0.0579, 0.8798, 0.5821], ["Dy", 0.4672, 0.9848, 0.9052], ["O", 0.1804, 0.127, 0.7339]]}, "structure_after_r2scan": {"lattice_angstrom": [[13.113, 0.0, 0.0], [0.0, 13.113, 0.0], [0.0, 0.0, 34.066]], "sites_fractional": [["In", 0.9892, 0.0027, 0.4889], ["In", 0.2747, 0.2791, 0.4824], ["In", 0.9872, 0.5201, 0.4964], ["In", 0.2181, 0.7404, 0.47], ["In", 0.5005, 0.9745, 0.4876], ["In", 0.7949, 0.2944, 0.4925], ["In", 0.4894, 0.48, 0.4723], ["In", 0.8048, 0.7607, 0.4915], ["Sb", 0.1206, 0.3827, 0.439], ["Sb", 0.3841, 0.1213, 0.442], ["Sb", 0.112, 0.8924, 0.4304], ["Sb", 0.3706, 0.626, 0.4302], ["Sb", 0.6406, 0.3666, 0.4354], ["Sb", 0.8689, 0.1321, 0.4404], ["Sb", 0.6403, 0.8676, 0.4374], ["Sb", 0.8803, 0.6222, 0.4327], ["In", 0.0024, 0.249, 0.3886], ["In", 0.2558, 0.0068, 0.3864], ["In", 0.9987, 0.7503, 0.3844], ["In", 0.2451, 0.4942, 0.385], ["In", 0.5025, 0.246, 0.3875], ["In", 0.7504, 0.002, 0.3873], ["In", 0.5077, 0.7563, 0.386], ["In", 0.7503, 0.5024, 0.3851], ["Sb", 0.125, 0.125, 0.3368], ["Sb", 0.375, 0.375, 0.3368], ["Sb", 0.125, 0.625, 0.3368], ["Sb", 0.375, 0.875, 0.3368], ["Sb", 0.625, 0.125, 0.3368], ["Sb", 0.875, 0.375, 0.3368], ["Sb", 0.625, 0.625, 0.3368], ["Sb", 0.875, 0.875, 0.3368], ["In", 0.0, 0.0, 0.2887], ["In", 0.25, 0.25, 0.2887], ["In", 0.0, 0.5, 0.2887], ["In", 0.25, 0.75, 0.2887], ["In", 0.5, 0.0, 0.2887], ["In", 0.75, 0.25, 0.2887], ["In", 0.5, 0.5, 0.2887], ["In", 0.75, 0.75, 0.2887], ["Sb", 0.125, 0.375, 0.2406], ["Sb", 0.375, 0.125, 0.2406], ["Sb", 0.125, 0.875, 0.2406], ["Sb", 0.375, 0.625, 0.2406], ["Sb", 0.625, 0.375, 0.2406], ["Sb", 0.875, 0.125, 0.2406], ["Sb", 0.625, 0.875, 0.2406], ["Sb", 0.875, 0.625, 0.2406], ["In", 0.0, 0.25, 0.1925], ["In", 0.25, 0.0, 0.1925], ["In", 0.0, 0.75, 0.1925], ["In", 0.25, 0.5, 0.1925], ["In", 0.5, 0.25, 0.1925], ["In", 0.75, 0.0, 0.1925], ["In", 0.5, 0.75, 0.1925], ["In", 0.75, 0.5, 0.1925], ["Sb", 0.125, 0.125, 0.1443], ["Sb", 0.375, 0.375, 0.1443], ["Sb", 0.125, 0.625, 0.1443], ["Sb", 0.375, 0.875, 0.1443], ["Sb", 0.625, 0.125, 0.1443], ["Sb", 0.875, 0.375, 0.1443], ["Sb", 0.625, 0.625, 0.1443], ["Sb", 0.875, 0.875, 0.1443], ["In", 0.9981, 0.0028, 0.0946], ["In", 0.2527, 0.2504, 0.0938], ["In", 0.998, 0.4985, 0.0946], ["In", 0.2477, 0.7524, 0.0955], ["In", 0.4981, 0.0039, 0.0966], ["In", 0.7413, 0.2607, 0.093], ["In", 0.4922, 0.508, 0.094], ["In", 0.7495, 0.7478, 0.0945], ["Sb", 0.1213, 0.376, 0.0443], ["Sb", 0.3687, 0.1127, 0.0459], ["Sb", 0.1498, 0.9011, 0.0496], ["Sb", 0.3568, 0.6289, 0.04], ["Sb", 0.6233, 0.3974, 0.0438], ["Sb", 0.8632, 0.1208, 0.0441], ["Sb", 0.6311, 0.8852, 0.048], ["Sb", 0.8737, 0.6236, 0.0423], ["In", 0.0224, 0.2088, 0.0014], ["In", 0.2628, 0.0048, 0.98], ["In", 0.0084, 0.7762, 0.0136], ["In", 0.1772, 0.5508, 0.9938], ["In", 0.4825, 0.2624, 0.0069], ["In", 0.7817, 0.9642, 0.9928], ["In", 0.474, 0.7914, 0.0048], ["In", 0.7585, 0.502, 0.9853], ["O", 0.3496, 0.4643, 0.5835], ["O", 0.0094, 0.007, 0.7324], ["O", 0.5758, 0.6811, 0.8756], ["Dy", 0.2733, 0.7838, 0.9338], ["O", 0.7335, 0.2652, 0.547], ["O", 0.9499, 0.0124, 0.8839], ["Dy", 0.0604, 0.2944, 0.5428], ["O", 0.1262, 0.2521, 0.676], ["Dy", 0.9047, 0.9365, 0.6046], ["Dy", 0.0443, 0.4843, 0.8313], ["Zr", 0.6285, 0.5789, 0.6588], ["O", 0.3972, 0.3006, 0.8498], ["Dy", 0.2227, 0.2953, 0.8444], ["O", 0.0547, 0.1043, 0.5313], ["O", 0.2957, 0.7366, 0.6282], ["O", 0.9416, 0.8358, 0.6556], ["Dy", 0.3927, 0.3702, 0.7576], ["O", 0.5669, 0.7393, 0.9606], ["Dy", 0.6546, 0.7831, 0.8271], ["O", 0.6139, 0.4174, 0.6576], ["O", 0.5848, 0.9339, 0.7549], ["Dy", 0.9971, 0.846, 0.7164], ["Dy", 0.8994, 0.8606, 0.8572], ["O", 0.8179, 0.2675, 0.6443], ["O", 0.6282, 0.2101, 0.6193], ["O", 0.3788, 0.3938, 0.506], ["Dy", 0.1422, 0.5742, 0.7216], ["Dy", 0.4625, 0.7761, 0.6399], ["O", 0.7972, 0.1859, 0.886], ["O", 0.3871, 0.058, 0.6786], ["O", 0.5591, 0.1092, 0.8898], ["Dy", 0.3828, 0.0679, 0.6137], ["Dy", 0.674, 0.5128, 0.765], ["O", 0.9305, 0.4773, 0.6329], ["O", 0.8869, 0.2444, 0.809], ["O", 0.7196, 0.6639, 0.7907], ["Dy", 0.5332, 0.5968, 0.9278], ["O", 0.4665, 0.5954, 0.6344], ["Dy", 0.2899, 0.5054, 0.8982], ["O", 0.6682, 0.4787, 0.8288], ["Dy", 0.7347, 0.1221, 0.6593], ["O", 0.1473, 0.8876, 0.6753], ["Dy", 0.4589, 0.683, 0.7466], ["O", 0.1225, 0.6246, 0.4976], ["Dy", 0.9226, 0.1405, 0.7609], ["Dy", 0.7068, 0.0496, 0.8704], ["O", 0.4163, 0.8464, 0.5033], ["O", 0.1177, 0.6052, 0.7875], ["Dy", 0.9686, 0.3209, 0.6611], ["O", 0.5888, 0.5988, 0.7156], ["Dy", 0.5144, 0.2801, 0.6601], ["O", 0.5983, 0.9851, 0.5359], ["O", 0.5955, 0.8949, 0.8776], ["O", 0.5781, 0.2677, 0.9582], ["O", 0.1167, 0.0897, 0.9754], ["Zr", 0.3036, 0.5748, 0.6232], ["O", 0.9874, 0.6715, 0.7229], ["O", 0.9909, 0.6587, 0.5917], ["O", 0.0564, 0.3725, 0.7859], ["O", 0.736, 0.3477, 0.7646], ["O", 0.8334, 0.8177, 0.7333], ["O", 0.2406, 0.4489, 0.7427], ["Dy", 0.4439, 0.9471, 0.7922], ["O", 0.6966, 0.7527, 0.5375], ["Dy", 0.1429, 0.7655, 0.8144], ["Dy", 0.7169, 0.2959, 0.9234], ["O", 0.5056, 0.7752, 0.5753], ["O", 0.6008, 0.3139, 0.8744], ["O", 0.1907, 0.6113, 0.5847], ["O", 0.5133, 0.9426, 0.6279], ["O", 0.7727, 0.1066, 0.7358], ["O", 0.278, 0.2607, 0.7795], ["O", 0.164, 0.9321, 0.8262], ["O", 0.7647, 0.9247, 0.8211], ["Dy", 0.7429, 0.9499, 0.7539], ["O", 0.9608, 0.5619, 0.8893], ["Dy", 0.3297, 0.8083, 0.5571], ["Zr", 0.0659, 0.5184, 0.606], ["Dy", 0.6396, 0.134, 0.5632], ["O", 0.593, 0.1544, 0.6936], ["O", 0.5649, 0.5665, 0.5133], ["O", 0.4401, 0.8234, 0.7032], ["O", 0.2023, 0.4694, 0.6419], ["O", 0.2152, 0.119, 0.6229], ["Dy", 0.7829, 0.5576, 0.8664], ["Dy", 0.9027, 0.3921, 0.7597], ["Dy", 0.8815, 0.6685, 0.775], ["O", 0.3271, 0.0803, 0.9288], ["O", 0.6205, 0.7371, 0.6496], ["O", 0.0467, 0.2754, 0.9482], ["Dy", 0.413, 0.7216, 0.8546], ["O", 0.2691, 0.3397, 0.9045], ["O", 0.9625, 0.2586, 0.7231], ["O", 0.0457, 0.1007, 0.8042], ["Dy", 0.5359, 0.7291, 0.5153], ["O", 0.7455, 0.0303, 0.6002], ["O", 0.354, 0.2771, 0.9714], ["Dy", 0.4469, 0.2904, 0.9164], ["Dy", 0.017, 0.9588, 0.9377], ["O", 0.9709, 0.7735, 0.8125], ["O", 0.9877, 0.8021, 0.9099], ["O", 0.3984, 0.0338, 0.8463], ["O", 0.4785, 0.1081, 0.7718], ["O", 0.3697, 0.6532, 0.9214], ["Dy", 0.5094, 0.4359, 0.842], ["O", 0.1706, 0.6936, 0.8804], ["O", 0.2366, 0.2807, 0.5456], ["O", 0.7044, 0.5658, 0.9324], ["Dy", 0.2509, 0.5317, 0.5312], ["Dy", 0.5349, 0.978, 0.6935], ["Dy", 0.3464, 0.134, 0.7339], ["Dy", 0.5126, 0.5351, 0.5727], ["Zr", 0.055, 0.665, 0.9146], ["O", 0.8244, 0.534, 0.7305], ["O", 0.1772, 0.9248, 0.9294], ["Zr", 0.1364, 0.0032, 0.7735], ["O", 0.666, 0.1502, 0.8166], ["O", 0.288, 0.6686, 0.7231], ["O", 0.4659, 0.1626, 0.5575], ["O", 0.0629, 0.333, 0.6038], ["Dy", 0.6786, 0.7973, 0.9193], ["O", 0.1321, 0.5205, 0.9361], ["O", 0.7393, 0.9491, 0.9347], ["O", 0.9235, 0.8919, 0.9855], ["O", 0.8913, 0.6426, 0.5257], ["Dy", 0.0346, 0.7457, 0.5371], ["O", 0.2101, 0.4637, 0.8422], ["Dy", 0.5004, 0.1784, 0.8329], ["Dy", 0.2397, 0.0061, 0.8748], ["O", 0.3766, 0.8832, 0.9698], ["O", 0.1142, 0.7009, 0.9716], ["Dy", 0.2167, 0.2946, 0.6272], ["O", 0.9214, 0.8665, 0.5138], ["O", 0.3762, 0.6396, 0.541], ["Dy", 0.7414, 0.3091, 0.8328], ["O", 0.7879, 0.8123, 0.605], ["O", 0.3043, 0.7225, 0.8041], ["Dy", 0.9798, 0.176, 0.8584], ["Dy", 0.1021, 0.7674, 0.6311], ["Zr", 0.4107, 0.3028, 0.562], ["O", 0.5412, 0.3716, 0.5737], ["O", 0.0096, 0.0531, 0.6261], ["O", 0.4024, 0.2822, 0.7067], ["O", 0.7049, 0.9528, 0.6831], ["O", 0.7885, 0.6276, 0.6577], ["Dy", 0.1157, 0.0757, 0.6745], ["O", 0.0382, 0.3383, 0.8679], ["O", 0.1631, 0.1572, 0.8776], ["O", 0.1338, 0.8461, 0.7555], ["Dy", 0.8043, 0.6556, 0.5835], ["O", 0.8331, 0.3774, 0.9627], ["O", 0.3051, 0.968, 0.7577], ["O", 0.6769, 0.5419, 0.5973], ["Dy", 0.966, 0.4022, 0.9199], ["O", 0.8151, 0.399, 0.883], ["O", 0.0074, 0.4513, 0.707], ["O", 0.3867, 0.5588, 0.8485], ["O", 0.7814, 0.7434, 0.8722], ["O", 0.3824, 0.2574, 0.6187], ["Dy", 0.1369, 0.0222, 0.5789], ["O", 0.5342, 0.3201, 0.7886], ["O", 0.2939, 0.9593, 0.5809], ["O", 0.8874, 0.5203, 0.8087], ["Dy", 0.7698, 0.7994, 0.6711], ["Dy", 0.2828, 0.5594, 0.7969], ["O", 0.3486, 0.8588, 0.8851], ["O", 0.4588, 0.4536, 0.91], ["Dy", 0.2706, 0.8375, 0.7151], ["Dy", 0.1433, 0.3038, 0.7405], ["O", 0.4994, 0.7792, 0.8005], ["O", 0.4492, 0.5277, 0.7741], ["O", 0.9275, 0.3678, 0.5106], ["Dy", 0.7095, 0.3576, 0.6054], ["O", 0.0851, 0.4667, 0.5466], ["O", 0.1907, 0.8053, 0.5247], ["Dy", 0.6361, 0.2045, 0.7554], ["Zr", 0.9204, 0.5701, 0.6841], ["O", 0.0756, 0.618, 0.6595], ["Dy", 0.2091, 0.2187, 0.9389], ["Dy", 0.6407, 0.8833, 0.5851], ["O", 0.0537, 0.8718, 0.583], ["Dy", 0.4639, 0.9815, 0.9048], ["O", 0.1784, 0.1199, 0.7345]]}, "definitions": "The barrier for holes is the channel's valence edge less the insulator's, and that for electrons is the insulator's conduction edge less the channel's. By our own rule, the glass's valence edge passes over one filled level for every 20 anions, which in oxides usually puts it 0.2 to 0.7 eV under the highest, and with nitrogen can put it further. Its conduction edge passes over up to as many empty levels that are spread over fewer than ten atoms.", "notes_on_the_results": {"caveats": ["The channel has next to no gap in this calculation, and any that the real one has would lower the barrier for electrons."]}, "run_times": ["r²SCAN and HSE06 on the channel's crystal in our DFT code (8 atoms): 59 s on 16 vCPUs (AMD EPYC).", "melt, quench and vibrations of the glass with PET-MAD, 6 runs (97 atoms): 783 to 2,592 s each on 4 vCPUs (AMD EPYC, Intel Xeon).", "r²SCAN relaxation of the glass in our DFT code, 6 runs (97 atoms): 137 to 662 s each on 16 vCPUs (AMD EPYC, Intel Xeon).", "levels of the glass in our DFT code, once with HSE06 and twice with dielectric-dependent PBE0, 6 runs (97 atoms): 318 to 1,573 s each on 16 vCPUs (Intel Xeon).", "melt and quench of the insulator on the channel with PET-MAD, 10 runs (271 atoms): 553 to 1,499 s each on 16 vCPUs (AMD EPYC, Intel Xeon).", "r²SCAN relaxation of the stack in our DFT code, 10 runs (271 atoms): 380 to 994 s each on 16 vCPUs (Intel Xeon)."]}